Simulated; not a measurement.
{"material": "AlN with Ca on 16.7% of the cation sites and Ti on 16.7% of the cation sites, as a (0001) film at -1% biaxial strain", "series": ["AlN with 8 X on cation sites and 8 Ti on cation sites, in a cell of 48 formula units, as a film at -1% strain: the element X changes", "AlN with n Ca on cation sites and n Ti on cation sites, in a cell of 48 formula units, as a film at -1% strain: the number n changes", "AlN with 8 Ca on cation sites and 8 Ti on cation sites, in a cell of 48 formula units, as a film: the strain changes", "AlN with 8 Ca on cation sites and 8 X on cation sites, in a cell of 48 formula units, as a film at -1% strain: the element X changes"], "method": "Plane-wave PAW DFT in our DFT code, with static nuclei, in a neutral periodic cell of 48 formula units, Al32Ca8Ti8N48. Structures were searched with the learned potential PET-MAD, which also proposed the steps, and relaxed on r²SCAN+rVV10's forces at the k-point (¼, ¼, ¼). Values in r²SCAN, PBEsol and LDA are each relaxed again in that functional, on its own lattice, and HSE06's are single points on the r²SCAN+rVV10 structures. Energies, gaps and charges are taken on four k-points that include Γ, after a search for lower electronic states, which also tries spin in the main method, and in the others if the gap is narrow. A gap is between the last filled and the first empty level there, a defect's included. The smooth cutoff is centred at 570 eV, or 510 eV in HSE06. The film is a bulk cell with no surfaces, whose plane is held at this strain from the same composition's stress-free wurtzite phase (positive is tensile). Its height is free. The cations are in one fixed quasi-random arrangement. Coordinations are Hoppe's effective ones, with their weighted bond lengths. The layered structure is the wurtzite's own cell, relaxed with each column's mean buckling held at zero, so it needn't be a minimum. Two cells' levels are lined up by the mean electrostatic potential at their N atoms. There is no vibrational, surface or interface energy.", "known_errors": ["The checks against measurements give mean differences, for r²SCAN+rVV10 unless another method is named. Our marks were set beforehand. A value's is in brackets, and changes between compositions or stresses have to be within 50% of their size, with 80% going the right way.", "The lattice constant a, against AlScN and GaScN films: 0.8% off on 13 values (mark 1%); the changes are 31% off; 9 of 9 go the right way. This met our marks.", "The ratio c/a, against AlScN, AlBN, GaScN and ZnMgO films: 0.9% off on 20 values (mark 1.5%); the changes are 33% off; 12 of 12 go the right way. This met our marks.", "The HSE06 gap, against AlScN, AlBN, AlYN and ZnMgO films: 12% off on 13 values (mark 10%); the changes are 39% off; 7 of 8 go the right way. This missed our marks.", "The dopant's share past which rock salt is lower than wurtzite, against where it first appears in films: 33% off on 4 values (mark 25%). This missed our marks. It's 49% against 35 to 40% in AlScN, 37% against 58% in ZnMgO, and 19% against 30% in AlCrN.", "Other dopants weren't checked, nor the effects of vacancies or strain.", "VASP's r²SCAN+rVV10 differs by 1% on 7 energies (of 339 meV per formula unit on average).", "In undoped crystals, on 33 energies (of 350 meV per formula unit on average), the differences from the RPA are 3% for r²SCAN+rVV10, 5% for r²SCAN, 9% for PBEsol, 6% for LDA and 4% for HSE06.", "A doped cell's stress-free phases are searched twice, the second time harder. So a lower form may remain.", "Another quasi-random arrangement of the dopants changed 36 energies between phases by 5% on average, and 27 meV per formula unit at most."], "energy_over_the_wurtzite_phase_meV_per_formula_unit": {"layered hexagonal (held flat)": {"r²SCAN+rVV10": 403.9, "r²SCAN": 412.0, "PBEsol": 356.5, "LDA": 355.2, "HSE06": 405.3, "methods_agree_on_the_sign": "yes"}}, "lowest_of_these": {"r²SCAN+rVV10": "wurtzite", "r²SCAN": "wurtzite", "PBEsol": "wurtzite", "LDA": "wurtzite", "HSE06": "wurtzite"}, "changes": {"from": "AlN with Ca on 16.7% of the cation sites and Ti on 16.7% of the cation sites, as a (0001) film at 0% biaxial strain", "the layered hexagonal (held flat) phase's energy over the wurtzite phase's, in meV per formula unit": {"r²SCAN+rVV10": 69.5, "r²SCAN": 68.4, "PBEsol": 67.2, "LDA": 69.8, "HSE06": 68.4, "methods_agree_on_the_sign": "yes"}, "the wurtzite phase's gap, in eV": {"r²SCAN+rVV10": 0.0, "r²SCAN": -0.01, "PBEsol": 0.0, "LDA": 0.01, "HSE06": 0.0, "methods_agree_on_the_sign": "too close to tell"}, "the wurtzite phase's last filled and first empty levels, in eV": {"HSE06": [-0.02, -0.03]}}, "phases": {"wurtzite": {"search": "PET-MAD relaxed 17 starts, of which 17 kept this phase, and r²SCAN+rVV10 refined 1.", "r²SCAN+rVV10": {"a_A": 3.217, "c_A": 5.145, "c_over_a": 1.599, "mean_u": 0.3838, "least_and_most_buckling_of_a_column_A": [0.2, 0.75], "volume_per_cation_site_A3": 23.06, "by_element": {"Al": {"coordination": 3.9, "bond_A": 1.895, "bader_charge_e": 2.49}, "Ca": {"coordination": 4.0, "bond_A": 2.262, "bader_charge_e": 1.43}, "Ti": {"coordination": 3.9, "bond_A": 1.918, "bader_charge_e": 2.02}, "N": {"coordination": 3.5, "bond_A": 1.91, "bader_charge_e": -2.23}}, "mean_stress_in_the_plane_GPa": -3.2}, "r²SCAN": {"a_A": 3.222, "c_A": 5.156}, "PBEsol": {"a_A": 3.222, "c_A": 5.141}, "LDA": {"a_A": 3.197, "c_A": 5.092}, "gap_eV": {"r²SCAN+rVV10": 1.61, "r²SCAN": 1.61, "PBEsol": 1.36, "LDA": 1.34, "HSE06": 2.48}}, "layered hexagonal (held flat)": {"r²SCAN+rVV10": {"a_A": 3.217, "c_A": 4.592, "c_over_a": 1.427, "mean_u": 0.5, "least_and_most_buckling_of_a_column_A": [0.0, 0.0], "volume_per_cation_site_A3": 20.58, "by_element": {"Al": {"coordination": 3.4, "bond_A": 1.83, "bader_charge_e": 2.51}, "Ca": {"coordination": 4.5, "bond_A": 2.181, "bader_charge_e": 1.37}, "Ti": {"coordination": 3.7, "bond_A": 1.892, "bader_charge_e": 2.02}, "N": {"coordination": 3.2, "bond_A": 1.859, "bader_charge_e": -2.24}}, "mean_stress_in_the_plane_GPa": -31.6}, "r²SCAN": {"a_A": 3.222, "c_A": 4.619}, "PBEsol": {"a_A": 3.222, "c_A": 4.558}, "LDA": {"a_A": 3.197, "c_A": 4.499}, "gap_eV": {"r²SCAN+rVV10": 0.85, "r²SCAN": 0.87, "PBEsol": 0.57, "LDA": 0.51, "HSE06": 1.62}, "last_filled_and_first_empty_levels'_shifts_from_the_wurtzite_phase_eV": {"HSE06": [0.5, -0.36]}}}, "r²SCAN+rVV10_structure_of_the_wurtzite_phase": {"cell_A": [[9.652, 0.0, 0.0], [0.0, 11.145, 0.0], [0.0, 0.0, 10.29]], "fractional_positions": {"Al": "0.9971 0.0057 0.9985; 0.1688 0.2446 0.0029; 0.0022 0.1570 0.2484; 0.9943 0.0048 0.5021; 0.1603 0.2569 0.5043; 0.9979 0.1709 0.7483; 0.1596 0.4179 0.7416; 0.9857 0.6701 0.2610; 0.1585 0.9207 0.2542; 0.9936 0.4997 0.5111; 0.9918 0.6663 0.7406; 0.1532 0.9138 0.7481; 0.3306 0.1619 0.2571; 0.5058 0.4117 0.2577; 0.5062 0.2528 0.4946; 0.3325 0.4987 0.0181; 0.5062 0.7347 0.0013; 0.5103 0.9207 0.2626; 0.5147 0.7510 0.4971; 0.5152 0.9022 0.7444; 0.8382 0.2503 0.9921; 0.6699 0.1620 0.2580; 0.6720 0.0009 0.5026; 0.8357 0.2457 0.5008; 0.6718 0.1708 0.7390; 0.8364 0.4147 0.7435; 0.6644 0.4930 0.0020; 0.8309 0.9222 0.2629; 0.6752 0.4987 0.5006; 0.8299 0.7558 0.5086; 0.6736 0.6632 0.7435; 0.8390 0.9268 0.7441", "Ca": "0.1625 0.4064 0.2468; 0.3393 0.9868 0.9908; 0.3350 0.9975 0.4943; 0.3346 0.1588 0.7381; 0.5078 0.4198 0.7533; 0.3354 0.6948 0.7613; 0.6632 0.0091 0.9901; 0.8209 0.7596 0.9838", "Ti": "0.9975 0.4981 0.9910; 0.1543 0.7462 0.0126; 0.1537 0.7503 0.4930; 0.5032 0.2561 0.0111; 0.3376 0.6716 0.2396; 0.3293 0.5006 0.5005; 0.8326 0.4118 0.2474; 0.6716 0.6660 0.2545", "N": "0.9941 0.9958 0.1891; 0.1651 0.2180 0.1814; 0.9997 0.1677 0.4356; 0.1570 0.4255 0.4610; 0.0048 0.0099 0.6843; 0.1417 0.2629 0.6851; 0.0047 0.1716 0.9378; 0.1699 0.4159 0.9539; 0.9734 0.5162 0.1790; 0.1509 0.7494 0.2052; 0.9851 0.6596 0.4446; 0.1330 0.9058 0.4333; 0.9968 0.5020 0.6965; 0.1323 0.7594 0.6709; 0.0164 0.6527 0.9251; 0.1387 0.8964 0.9383; 0.3352 0.9912 0.2283; 0.5046 0.2467 0.2061; 0.3286 0.1990 0.4374; 0.5109 0.4217 0.4424; 0.3329 0.9553 0.7178; 0.5236 0.2419 0.6674; 0.3418 0.1888 0.9562; 0.4934 0.4208 0.9792; 0.3559 0.5088 0.2050; 0.5107 0.7535 0.1933; 0.3383 0.6749 0.4349; 0.5312 0.9042 0.4386; 0.3108 0.5030 0.6767; 0.5331 0.7484 0.6704; 0.3261 0.6653 0.9944; 0.5162 0.8744 0.9217; 0.6704 0.0021 0.2115; 0.8366 0.2470 0.1847; 0.6743 0.1673 0.4392; 0.8385 0.4125 0.4355; 0.6714 0.0035 0.6899; 0.8377 0.2520 0.6862; 0.6683 0.2021 0.9244; 0.8312 0.4160 0.9369; 0.6686 0.4946 0.1931; 0.8286 0.7561 0.2138; 0.6752 0.6617 0.4378; 0.8361 0.9186 0.4498; 0.7000 0.5102 0.6753; 0.8344 0.7556 0.6971; 0.6415 0.6382 0.9265; 0.8539 0.9406 0.9177"}}, "run_times": ["one phase's search with PET-MAD, and its r²SCAN+rVV10 relaxations in our DFT code, 2 runs (96 atoms): 181 to 259 s each on 8 vCPUs (AMD EPYC).", "one phase's r²SCAN+rVV10 relaxations in our DFT code as a clamped film, with starts and steps from PET-MAD (96 atoms): 123 s on 8 vCPUs (AMD EPYC).", "one route's r²SCAN+rVV10 relaxations and elastic bands in our DFT code, with starts and steps from PET-MAD (96 atoms): 1,342 s on 8 vCPUs (AMD EPYC 9755).", "r²SCAN+rVV10 single points in our DFT code, with a search for lower electronic states and Bader charges (96 atoms): 587 s on 8 vCPUs (AMD EPYC 9755).", "the phases, bands and saddle relaxed again in r²SCAN, in our DFT code, with steps from PET-MAD (96 atoms): 417 s on 8 vCPUs (AMD EPYC 9755).", "r²SCAN single points in our DFT code, with a search for lower electronic states (96 atoms): 278 s on 8 vCPUs (AMD EPYC 9755).", "the phases, bands and saddle relaxed again in PBEsol, in our DFT code, with steps from PET-MAD (96 atoms): 796 s on 8 vCPUs (AMD EPYC 9755).", "PBEsol single points in our DFT code, with a search for lower electronic states (96 atoms): 254 s on 8 vCPUs (AMD EPYC 9755).", "the phases, bands and saddle relaxed again in LDA, in our DFT code, with steps from PET-MAD (96 atoms): 700 s on 8 vCPUs (AMD EPYC 9755).", "LDA single points in our DFT code, with a search for lower electronic states (96 atoms): 209 s on 8 vCPUs (AMD EPYC 9755).", "HSE06 single points in our DFT code, with a search for lower electronic states (96 atoms): 56 s on one H100."]}